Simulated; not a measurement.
{"formula": "BaMo2O5(SeO3)2", "space_group": "Cmc2_1", "property": "lattice thermal conductivity", "of": {"temperature_K": 600}, "method": {"name": "the phonons' Boltzmann equation with three-phonon, four-phonon and isotope scattering, and wave-like tunnelling between branches, on forces from r²SCAN", "program": "The DFT code, phono3py 4.13 and FourPhonon 1.3, with our own scripts for the force constants", "known_error": "In our tests near 300 K, some in PBEsol, crystals that were too anharmonic for this method or had imaginary modes came out at 0.3 to 4 times the measured value."}, "notes": ["The crystal is taken as perfectly ordered, and any mixing of its elements on one kind of site, as in a solid solution, would usually lower the conductivity, and greatly if their masses differ widely.", "An element's sites are numbered in the order in which the structure lists them.", "Wavevectors q are in the reciprocal axes of the conventional cell.", "The remaining notes are on the crystal's structure and ground state.", "The gap in r²SCAN is typically 20 to 30% too narrow, by our tests."], "caution": "Some of these results are doubtful; see the notes after them.", "values": {"conductivity_W_per_m_K": null}, "structure": {"cell": {"a": 15.847, "b": 7.99, "c": 7.847}, "sites": [["Ba", "4a", 0, 0.2281, 0], ["Mo", "8b", 0.1082, 0.2661, 0.4886], ["Se", "8b", 0.2087, 0.0849, 0.1384], ["O", "4a", 0, 0.184, 0.4106], ["O", "8b", 0.0897, 0.2422, 0.7026], ["O", "8b", 0.0915, 0.4757, 0.4582], ["O", "8b", 0.1409, 0.2263, 0.2258], ["O", "8b", 0.1424, 0.0066, 0.9886], ["O", "8b", 0.2354, 0.2784, 0.5095]], "relaxed_in": "r²SCAN", "starting_structure": "a calculated one from the Materials Project"}, "ground_state": {"method": "r²SCAN", "program": "dft", "energy_above_hull_meV_per_atom": 0, "magnetic_order": "none"}, "notes_on_the_results": {"notes": ["The conductivity isn't settled, since the calculation gives its phonons a mean width of 15.5% of their frequencies, counting none as over 100%, which is too wide for the method, whose limit is 8%. That width may be the method's error, since the crystal has stiff bonds, with phonons up to 982 cm⁻¹, and where such bonds swing, as in a molecular ion, this method can overstate four-phonon scattering. Without four-phonon scattering, whose calculated rates are unsure once they are so high, the mean width would be 7.1%. The fitted force constants give no imaginary phonon.", "The solution itself came to 0.86 W/(m K), as a mean over directions. That and the figures below may be far off, and count as no values. In our tests, crystals that were too anharmonic mostly came out at 0.4 to 0.9 times their measured conductivities, but CuI at 4 times. The force constants were fitted to the forces in 70 randomly displaced supercells, with Born charges found by perturbation theory with r²SCAN.", "By direction, the solution came to 1.05 W/(m K) along a, 0.77 along b and 0.78 along c.", "The heat capacity is 2.43 MJ/(m³ K). In displacements as large as classical thermal motion's, the cubic forces are 21% of the harmonic ones. The strongest bonds set that figure, which says little of a loosely held atom. Over all the modes, most of which carry little heat, the phonons' widths are on average 15.5% of their frequencies, and would be 7.1% without four-phonon scattering. Four-phonon collisions make 45% of the scattering of those that carry the heat.", "Half of the heat is carried by phonons below 54 cm⁻¹, and nine tenths below 609, in a spectrum that reaches 982 and whose widest gap runs from 837 to 890. Half is carried by free paths of over 0.65 nm, in modes that hold 1.5% of the heat capacity. Half is carried by phonons that are faster than 1.9 km/s, and half by those that live longer than 0.48 ps. These medians follow whichever modes still carry the heat, so more scattering can raise them.", "By frequency, in steps of 100 cm⁻¹ from zero, the shares of the heat are 63, 9, 8, 4, 1, 3, 5 and 4%, with 2% above 800. By branch, counted from the lowest at each wavevector, the first 6 carry 14, 24, 4, 6, 3 and 2%, and the other 90 together 47%.", "These are the 8 modes with the largest shares of the heat on this mesh of 150 wavevectors, each with its number of equivalent wavevectors, its frequency, speed and lifetime, and their joint share: branch 2 at q = (0, 1/5, 0), ×2, 22 cm⁻¹, 2.6 km/s, 4.9 ps, 4.1%; branch 2 at q = (0, 0, 1/5), ×2, 24 cm⁻¹, 2.7 km/s, 4.3 ps, 4.0%; branch 2 at q = (1/3, 0, 0), ×2, 20 cm⁻¹, 2.8 km/s, 5.2 ps, 4.0%; branch 2 at q = (0, 1/5, 1/5), ×4, 33 cm⁻¹, 2.6 km/s, 2.2 ps, 3.2%; branch 1 at q = (0, 1/5, 0), ×2, 19 cm⁻¹, 2.2 km/s, 4.4 ps, 2.6%; branch 3 at q = (0, 0, 1/5), ×2, 32 cm⁻¹, 3.3 km/s, 1.9 ps, 2.6%; branch 1 at q = (1/3, 0, 0), ×2, 18 cm⁻¹, 2.5 km/s, 4.2 ps, 2.5%; branch 4 at q = (1/3, 0, 0), ×2, 40 cm⁻¹, 5.5 km/s, 0.80 ps, 2.3%. The modes nearest Γ also stand for the longer waves that the mesh misses, so their shares, and those of the lowest frequencies, depend on the mesh. The four-phonon rates are sampled at random, so the lifetime and share of a mode that is scattered mostly that way can be far off.", "It would be 30% higher without four-phonon scattering, the same with one isotope of each element, and the same by relaxation times, which treat every collision as resisting the flow. Tunnelling between modes gives 80% of it, or 0.69 W/(m K), which is left out of the shares of the heat above. Our own correction for the longest sound waves, which phono3py's mesh samples poorly, gives 3% of the conductivity. In grains of 100 nm, whose walls scatter every phonon, it is 0.86 W/(m K), or 100% as much. That includes 0.69 W/(m K) of tunnelling, which was calculated again with the walls' scattering added to the modes' widths. Of the heat in those grains, tunnelling aside, half is carried below 63 cm⁻¹ and nine tenths below 610, and the lowest three branches carry 40%. With tunnelling, the conductivity within such a grain is 1.04 W/(m K) along a, 0.76 along b and 0.77 along c. Tunnelling isn't calculated again for the mean values without four-phonon scattering and with one isotope of each element, but is held at 0.69 W/(m K).", "By the fitted force constants, the lowest optical mode at Γ is 27 cm⁻¹, with 83% of its kinetic energy on O (30% on O2 and 21% on O3) and 14% on Se; and the lowest mode of the waves that double the cell, at q = (1/2, 1/2, 1/2), is 35 cm⁻¹, with 37% of its kinetic energy on O (10% on O2), 30% on Mo, 21% on Ba and 12% on Se. Under 40 cm⁻¹ the fit can be off by tens of cm⁻¹, and can hide a weak instability. A mode can be low because its atoms are heavy, so these shares needn't show which atom is held most loosely.", "At 600 K its phonons are strongly damped. Heat then also shifts their frequencies, which is left out, and can change the value by a third or more. The widths and the four-phonon share may be too high, and the conductivity too low, since the crystal has stiff bonds, with phonons up to 982 cm⁻¹, and where such bonds swing, as in a molecular ion, this method can overstate four-phonon scattering.", "A separate calculation of its harmonic spectrum, by frozen waves, found no imaginary mode at its own wavevectors."]}, "run_times": {"this_property": ["Drawing of randomly displaced supercells: 4 s on 4 vCPUs (AMD EPYC).", "r²SCAN single point, 74 runs: from 9 s (96 atoms, 2 k-points) to 58 s (160 atoms, 6 k-points) on 16 vCPUs (AMD EPYC), summing to 29 min.", "r²SCAN DFPT permittivity and Born charges with their ground state (32 atoms, 36 k-points, further k-points of its own for the field's response): 37 s on 16 vCPUs (AMD EPYC).", "phono3py and FourPhonon, phonon Boltzmann transport with three-phonon scattering and randomly sampled four-phonon processes, after a fit of force constants to given forces (32 atoms, 150 three-phonon q-points): 10 min on 16 vCPUs (Intel Xeon).", "Together these used 11 vCPU-hours."]}}